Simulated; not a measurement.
{"formula": "ZrSeS", "space_group": "Pmn2_1", "property": "relaxed structure and formation energy", "method": {"name": "r²SCAN+rVV10", "program": "dft", "known_error": "On layered crystals in our tests, it missed measured formation enthalpies by 0.08 eV per atom and volumes by 1.9% on average. Its competing phases and elements may have used any of our builds. Put on one zero, their energies agreed within 0.13 meV per atom in nine of ten, but about one magnetic run in fifty ended in another state."}, "notes": ["A learned potential took the relaxation's first steps, and DFT finished it. No distortion of lower symmetry was looked for, except any that an order of spins or orbitals brings, so the crystal may be unstable against one.", "The hull is built from a list of measured and predicted phases of these elements, in the same method. Most of those were relaxed by a learned potential and then loosely by DFT, which in a few left the potential's cell as it was.", "In our tests the cohesive energies of 22 transition metals missed by 0.4 eV per atom on average, and a compound carries its elements' errors in proportion.", "A label such as Zr1 counts that element's sites, in the structure's order.", "The formation energy is relative to ω-Zr (lower in r²SCAN+rVV10 than its usual form), trigonal Se and orthorhombic S₈."], "caution": "Some of these results are doubtful; see the notes after them.", "values": {"formation_energy_eV_per_atom": -1.673, "energy_above_hull_meV_per_atom": 10, "cohesive_energy_eV_per_atom": 5.59, "band_gap_eV": 0.82, "gap_is_direct": false, "least_direct_gap_eV": 0.9, "density_g_per_cm3": 4.52, "volume_Å3_per_atom": 24.75, "magnetic_order": "none", "dimensions_of_bonding": 2, "is_polar": true, "nearest_neighbours_Å": {"Zr–S": 2.56, "Zr–Se": 2.68}, "neighbours": {"Zr1": "2 S at 2.56 and 2.57 Å and 4 Se (2 at 2.68 and 2 at 2.69 Å) [ZrS₂Se₄ octahedron]", "Zr2": "4 S (2 at 2.57 and 2 at 2.58 Å) and 2 Se at 2.69 Å [ZrS₄Se₂ octahedron]", "Se1": "3 Zr (2 at 2.68 and 1 at 2.69 Å)", "Se2": "3 Zr at 2.69 Å", "S1": "3 Zr (1 at 2.56 and 2 at 2.58 Å)", "S2": "3 Zr at 2.57 Å"}, "shortest_distances_of_other_pairs_Å": {"Zr–Zr": 3.73}, "lowest_mixture_of_other_formulas": [{"formula": "ZrS2", "space_group": "P-3m1", "share_of_atoms": 0.5, "formation_energy_eV_per_atom": -1.796, "structure_is_from": "the Materials Project"}, {"formula": "ZrSe2", "space_group": "P-3m1", "share_of_atoms": 0.5, "formation_energy_eV_per_atom": -1.57, "structure_is_from": "the Materials Project"}], "energy_above_that_mixture_meV_per_atom": 10}, "measured": ["Measured on ZrSSe (P-3m1): band gap 1.46 eV (single crystal, n-type, approximate).", "Measured on ZrSSe (alloy, P-3m1): band gap 1.32 eV (optical absorption)."], "structure": {"cell": {"a": 3.731, "b": 6.462, "c": 12.319}, "sites": [["Zr", "2a", 0, 0.0925, -0.0004], ["Zr", "2a", 0, 0.4077, 0.5], ["Se", "2a", 0, 0.0733, 0.3699], ["Se", "2a", 0, 0.7414, 0.6301], ["S", "2a", 0, 0.4247, 0.8857], ["S", "2a", 0, 0.7596, 0.114]], "relaxed_in": "r²SCAN+rVV10", "before_relaxation": {"source": "a calculated one from the Open Quantum Materials Database", "space_group": "Pmn2_1", "cell": {"a": 3.737, "b": 6.474, "c": 13.201}, "sites": [["Zr", "2a", 0, 0.0282, 0], ["Zr", "2a", 0, 0.4713, 0.4981], ["Se", "2a", 0, 0.1356, 0.3755], ["Se", "2a", 0, 0.8038, 0.6233], ["S", "2a", 0, 0.3607, 0.8909], ["S", "2a", 0, 0.6955, 0.1067]]}}, "notes_on_the_results": {"notes": ["The crystal's relaxation moved far from the starting structure.", "Through its 4 Se and 2 S, Zr1 shares edges with 6 Zr. Through its 2 Se and 4 S, Zr2 shares edges with 6 Zr.", "The strongest bonds, judged by their lengths, form layers, and the shortest contact between those is Se–Se at 3.69 Å.", "Another structure of this formula, one from the Materials Project in space group P3m1, lies 9 meV per atom below the crystal. That structure has a formation energy of −1.682 eV per atom and 24.3 Å³ per atom, and is listed with 3 atoms in its primitive cell. On its own mesh of k-points, that structure's gap is 0.9 eV in r²SCAN+rVV10 (a full calculation, which looks between those k-points, may find it up to 1 eV narrower, or closed).", "No moments survive from a start with parallel spins.", "The band gap is indirect, from Γ to the zone-boundary point k = (0.5, 0.5, 0). The least direct gap lies at Γ. Here k is in the reciprocal axes of the conventional cell.", "At its size, the gap in r²SCAN+rVV10 is typically 20 to 40% too narrow, by our tests, and can be under half the real one."]}, "run_times": {"relaxation_and_ground_state": ["The learned potential PET-MAD, first guess at the structure, which DFT may not use (12 atoms): 13 s on 4 vCPUs (AMD EPYC).", "r²SCAN+rVV10 single point (12 atoms, 30 k-points, spin-polarised): 23 s on 4 vCPUs (AMD EPYC).", "r²SCAN+rVV10 single point (12 atoms, 192 k-points): 12 s on 16 vCPUs (AMD EPYC).", "r²SCAN+rVV10 relaxation, 2 runs (12 atoms): 14 s (150 k-points, 2 steps) and 16 s (64 k-points, 7 steps) on 16 vCPUs (AMD EPYC).", "r²SCAN+rVV10 single point with band energies (12 atoms, 80 k-points, bands at 98 k-points): 14 s on 16 vCPUs (AMD EPYC).", "r²SCAN+rVV10 single point with band energies (12 atoms, 80 k-points, bands at 9 k-points): 20 s on 4 vCPUs (AMD EPYC).", "Together these used 19 vCPU-minutes."]}}